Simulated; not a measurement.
{"formula": "La2Ni3IrGe4", "space_group": "P-4m2", "property": "relaxed structure and formation energy", "method": {"name": "r²SCAN", "program": "dft", "known_error": "On magnetic metals in our tests, it missed measured formation enthalpies by 0.08 eV per atom and volumes by 2% on average. Its competing phases and elements may have used any of our builds. Put on one zero, their energies agreed within 0.13 meV per atom in nine of ten, but about one magnetic run in fifty ended in another state."}, "notes": ["A learned potential took the relaxation's first steps, and DFT finished it. No distortion of lower symmetry was looked for, except any that an order of spins or orbitals brings, so the crystal may be unstable against one.", "The values with spin–orbit coupling rest on a further run, with no atom moved and the spins started along c. All the others leave it out.", "The hull is built from a list of measured and predicted phases of these elements, in the same method. Most of those were relaxed by a learned potential and then loosely by DFT, which in a few left the potential's cell as it was.", "In our tests the cohesive energies of 22 transition metals missed by 0.4 eV per atom on average, and a compound carries its elements' errors in proportion.", "The states at the Fermi level are averaged over about 0.1 eV.", "A label such as Ni1 counts that element's sites, in the structure's order.", "The formation energy is relative to double hcp La, ferromagnetic fcc Ni, fcc Ir and diamond Ge.", "Our list of phases has no other structure of this formula, so none was compared.", "r²SCAN can give a metal moments that are too large, or that the real one lacks, and can choose the wrong order."], "caution": "Some of these results are doubtful; see the notes after them.", "structure": {"cell": {"a": 4.183, "c": 9.956}, "sites": [["La", "2g", 0, 0.5, 0.257], ["Ni", "1a", 0, 0, 0], ["Ni", "2g", 0, 0.5, 0.6211], ["Ir", "1b", 0.5, 0.5, 0], ["Ge", "1c", 0.5, 0.5, 0.5], ["Ge", "1d", 0, 0, 0.5], ["Ge", "2g", 0, 0.5, 0.8664]], "relaxed_in": "r²SCAN", "before_relaxation": {"source": "a calculated one from the Alexandria database", "space_group": "P-4m2", "cell": {"a": 4.208, "c": 10.004}, "sites": [["La", "2g", 0, 0.5, 0.2565], ["Ni", "1a", 0, 0, 0], ["Ni", "2g", 0, 0.5, 0.6227], ["Ir", "1b", 0.5, 0.5, 0], ["Ge", "1c", 0.5, 0.5, 0.5], ["Ge", "1d", 0, 0, 0.5], ["Ge", "2g", 0, 0.5, 0.8655]]}}, "values": {"formation_energy_eV_per_atom": -0.746, "energy_above_hull_meV_per_atom": 15, "cohesive_energy_eV_per_atom": 5.19, "band_gap_eV": 0.0, "states_at_fermi_level_per_eV_per_atom": 0.49, "unenhanced_sommerfeld_coefficient_mJ_per_K2_per_mol_of_atoms": 1.15, "density_g_per_cm3": 8.93, "volume_Å3_per_atom": 17.42, "magnetic_order": "ferromagnetic", "kind_of_order_is_decided_in_this_method": false, "net_moment_μB_per_formula_unit": 0.57, "formation_energy_with_spin_orbit_eV_per_atom": -0.746, "band_gap_with_spin_orbit_eV": 0.0, "states_at_fermi_level_with_spin_orbit_per_eV_per_atom": 0.49, "dimensions_of_bonding": 3, "is_polar": false, "nearest_neighbours_Å": {"Ni–Ge": 2.41, "Ir–Ge": 2.48, "La–Ni": 3.2}, "neighbours": {"La": "6 Ni (4 at 3.20 and 2 at 3.31 Å), 8 Ge at 3.20 Å and 2 Ir at 3.31 Å", "Ni1": "4 Ge at 2.48 Å, 4 Ir at 2.96 Å and 4 La at 3.31 Å", "Ni2": "5 Ge (4 at 2.41 and 1 at 2.44 Å) and 4 La at 3.20 Å", "Ir": "4 Ge at 2.48 Å, 4 Ni at 2.96 Å and 4 La at 3.31 Å", "Ge1 and Ge2": "4 Ni at 2.41 Å, 4 Ge at 2.96 Å and 4 La at 3.20 Å", "Ge3": "3 Ni (1 at 2.44 and 2 at 2.48 Å), 2 Ir at 2.48 Å and 4 La at 3.20 Å"}, "shortest_distances_of_other_pairs_Å": {"Ni–Ni": 3.82}, "lowest_mixture_of_other_formulas": [{"formula": "LaNi2Ge2", "space_group": "I4/mmm", "share_of_atoms": 0.5, "formation_energy_eV_per_atom": -0.701, "structure_is_from": "the Materials Project"}, {"formula": "LaNiIrGe2", "space_group": "P4/nmm", "share_of_atoms": 0.5, "formation_energy_eV_per_atom": -0.821, "structure_is_by_analogy": true}], "energy_above_that_mixture_meV_per_atom": 15}, "notes_on_the_results": {"notes": ["Another state ties with parallel spins, which are shown by convention.", "The magnetic order is undecided, since the lowest states are too close to rank with confidence."]}, "run_times": {"relaxation_and_ground_state": ["The learned potential PET-OMat, first guess at the structure, which DFT may not use (10 atoms): 7 s on 4 vCPUs (Intel Xeon).", "r²SCAN single point, 5 runs (10 atoms): from 16 s (256 k-points, light settings) to 64 s (486 k-points, spin-polarised) on 4 vCPUs (Intel Xeon), summing to 2.8 min.", "r²SCAN single point, 9 runs (spin-polarised): from 14 s (20 atoms, 128 k-points, light settings) to 2.3 min (40 atoms, 144 k-points) on 16 vCPUs, summing to 7.3 min.", "r²SCAN relaxation (10 atoms, 256 k-points, spin-polarised, 5 steps): 20 s on 16 vCPUs (AMD EPYC).", "r²SCAN single point, 2 runs (20 atoms, 128 k-points, spin-polarised, light settings): 59 s to 1.9 min each on 16 vCPUs.", "r²SCAN single point with band energies (10 atoms, 576 k-points, bands at 126 k-points, spin-polarised): 18 s on 16 vCPUs (AMD EPYC).", "r²SCAN single point with density of states (10 atoms, 147 k-points, 1,176-point k-mesh for the density of states, spin-polarised): 28 s on 16 vCPUs (Intel Xeon).", "r²SCAN+SOC single point with density of states (10 atoms, 147 k-points, 1,176-point k-mesh for the density of states): 79 s on 16 vCPUs (Intel Xeon).", "Together these used 3.5 vCPU-hours."]}}